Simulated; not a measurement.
{"formula": "Mn2VS6", "space_group": "C2/m", "property": "lattice thermal conductivity", "of": {"temperature_K": 600}, "method": {"name": "the phonons' Boltzmann equation with three-phonon, four-phonon and isotope scattering but none by electrons or spins, and wave-like tunnelling between branches, on forces from r²SCAN+rVV10", "program": "The DFT code, phono3py 4.13 and FourPhonon 1.3, with our own scripts for the force constants", "known_error": "In our tests near 300 K, some in PBEsol, crystals that were too anharmonic for this method or had imaginary modes came out at 0.3 to 4 times the measured value."}, "notes": ["The crystal is taken as perfectly ordered, and any mixing of its elements on one kind of site, as in a solid solution, would usually lower the conductivity, and greatly if their masses differ widely.", "An element's sites are numbered in the order in which the structure lists them.", "The supercells' electrons are smeared by 0.2 eV, which weakens any anomaly that comes from the Fermi surface.", "Wavevectors q are in the reciprocal axes of the conventional cell.", "The remaining notes are on the crystal's structure and ground state.", "Without a U, r²SCAN+rVV10 can turn an insulating sulfide or selenide with moments into a metal, as r²SCAN did GaV₄S₈ in our tests, though most such metals had no gap in HSE06 either.", "r²SCAN+rVV10 can give a metal moments that are too large, or that the real one lacks, and can choose the wrong order."], "caution": "Some of these results are doubtful; see the notes after them.", "values": {"conductivity_W_per_m_K": null}, "structure": {"cell": {"a": 15.061, "b": 3.283, "c": 6.98, "beta": 108.53}, "sites": [["Mn", "4i", 0.3358, 0, 0.6735], ["V", "2a", 0, 0, 0], ["S", "4i", 0.1663, 0, 0.0937], ["S", "4i", 0.1721, 0, 0.567], ["S", "4i", 0.4976, 0, 0.7542]], "relaxed_in": "r²SCAN+rVV10", "starting_structure": "a calculated one from the Alexandria database"}, "ground_state": {"method": "r²SCAN+rVV10", "program": "dft", "energy_above_hull_meV_per_atom": 35, "magnetic_order": "antiferromagnetic", "kind_of_order_is_decided_in_this_method": false}, "notes_on_the_results": {"notes": ["The conductivity isn't settled, since at 600 K the calculated widths of its phonons are on average 12.8% of their frequencies, and we trust this perturbation theory only up to 8%. Without four-phonon scattering, whose calculated rates are unsure once they are so high, the mean width would be 7.9%. The fitted force constants give no imaginary phonon.", "The solution itself came to 1.97 W/(m K), as a mean over directions. That and the figures below may be far off, and count as no values. In our tests, crystals that were too anharmonic mostly came out at 0.4 to 0.9 times their measured conductivities, but CuI at 4 times. The force constants were fitted to the forces in 72 randomly displaced supercells, without the long-range forces of Born charges, which need a gap.", "By direction, the solution came to 1.65 W/(m K) along a, 2.34 along b and 1.25 along c, and its principal values are 0.73, 2.34 and 2.83. The lowest lies 30° from c. Across weak bonds the value is the least sure: in three layered crystals, other random supercells moved it by 11 to 24%, and the ratio of the best direction to the worst by up to 37%.", "The forces are those of the antiferromagnetic state that was calculated, at 0 K. Heat that the spins carry is left out, and so is their scattering of phonons. That scattering would lower the lattice's part, above all where the spins are disordered. In r²SCAN+rVV10 the crystal has no gap, or one of under 0.1 eV. Heat that electrons carry, which is most of a good metal's, is left out, and so is their scattering of phonons. In our test, InAs, InSb and black phosphorus, whose calculated gaps are under 0.1 eV, came within 13% of their measured conductivities. Cu, TiC and θ-TaN came within 15% of the lattice's part in published calculations that have that scattering, but W was 4 times as high. Al was about 2 to 3.5 times as high as published even without it. TiN, HfN, TaC and NbC, which were checked for their high values, were 4 to 9 times as high as published lattice parts.", "The heat capacity is 2.21 MJ/(m³ K). In displacements as large as classical thermal motion's, the cubic forces are 25% of the harmonic ones. The strongest bonds set that figure, which says little of a loosely held atom. Over all the modes, most of which carry little heat, the phonons' widths are on average 12.8% of their frequencies, and would be 7.9% without four-phonon scattering. Four-phonon collisions make 31% of the scattering of those that carry the heat.", "Half of the heat is carried by phonons below 37 cm⁻¹, and nine tenths below 153, in a spectrum that reaches 396. Half is carried by free paths of over 22 nm, in modes that hold 0.52% of the heat capacity. Half is carried by phonons that are faster than 2.9 km/s, and half by those that live longer than 7.0 ps. These medians follow whichever modes still carry the heat, so more scattering can raise them. Those figures are of the mean over directions. In the worst one, half of the heat is carried by modes that hold 0.07% of the heat capacity, and the carriers' velocities have a median component that way of 2.0 km/s, and their lifetimes a median of 17 ps. In the best, those are 0.11%, 3.2 km/s and 15 ps.", "By frequency, in steps of 20 cm⁻¹ from zero, the shares of the heat are 17, 37, 12, 6, 5, 5, 5, 4, 2 and 2%, with 5% above 200. By branch, counted from the lowest at each wavevector, the first 6 carry 23, 31, 23, 4, 3 and 4%, and the other 21 together 12%.", "These are the 8 modes with the largest shares of the heat on this mesh of 1,026 wavevectors, each with its number of equivalent wavevectors, its frequency, speed and lifetime, and their joint share: branch 3 at q = (0, 0, 1/9), ×2, 24 cm⁻¹, 5.1 km/s, 37 ps, 4.7%; branch 2 at q = (1/3, 0, −1/9), ×2, 16 cm⁻¹, 3.7 km/s, 50 ps, 4.4%; branch 3 at q = (1/3, 0, 0), ×2, 36 cm⁻¹, 5.1 km/s, 18 ps, 3.1%; branch 2 at q = (0, 0, 1/9), ×2, 16 cm⁻¹, 3.4 km/s, 45 ps, 2.6%; branch 2 at q = (0, 1/19, 0), ×2, 18 cm⁻¹, 3.4 km/s, 44 ps, 2.3%; branch 2 at q = (1/3, 0, 0), ×2, 25 cm⁻¹, 3.4 km/s, 30 ps, 2.3%; branch 3 at q = (1/3, 0, −1/9), ×2, 26 cm⁻¹, 3.0 km/s, 33 ps, 2.0%; branch 1 at q = (1/3, 0, −1/9), ×2, 14 cm⁻¹, 2.7 km/s, 39 ps, 1.8%. The modes nearest Γ also stand for the longer waves that the mesh misses, so their shares, and those of the lowest frequencies, depend on the mesh. The four-phonon rates are sampled at random, so the lifetime and share of a mode that is scattered mostly that way can be far off.", "It would be 62% higher without four-phonon scattering, the same with one isotope of each element, and 1% lower by relaxation times, which treat every collision as resisting the flow. Tunnelling between modes gives 16% of it, or 0.31 W/(m K), which is left out of the shares of the heat above. Our own correction for the longest sound waves, which phono3py's mesh samples poorly, gives 13% of the conductivity. In grains of 100 nm, whose walls scatter every phonon, it is 1.51 W/(m K), or 77% as much. That includes 0.31 W/(m K) of tunnelling, which was calculated again with the walls' scattering added to the modes' widths. Of the heat in those grains, tunnelling aside, half is carried below 50 cm⁻¹ and nine tenths below 175, and the lowest three branches carry 68%. With tunnelling, the conductivity within such a grain is 1.10 W/(m K) along a, 2.09 along b and 0.90 along c. Tunnelling isn't calculated again for the mean values without four-phonon scattering and with one isotope of each element, but is held at 0.31 W/(m K).", "By the fitted force constants, the lowest optical mode at Γ is 94 cm⁻¹, moving the atoms mostly along b, with 67% of its kinetic energy on V, 18% on S and 15% on Mn; and the lowest mode of the waves that double the cell, at q = (1, 0, 1/2), is 25 cm⁻¹, with 54% of its kinetic energy on S (19% on S1 and 18% on S2), 32% on Mn and 14% on V. Under 40 cm⁻¹ the fit can be off by tens of cm⁻¹, and can hide a weak instability. A mode can be low because its atoms are heavy, so these shares needn't show which atom is held most loosely.", "At 600 K its phonons are strongly damped. Heat then also shifts their frequencies, which is left out, and can change the value by a third or more.", "A separate calculation of its harmonic spectrum, by frozen waves, found no imaginary mode at its own wavevectors.", "The remaining notes are on the crystal's structure and ground state.", "The magnetic order is undecided, since the lowest states are too close to rank with confidence."]}, "run_times": {"this_property": ["Drawing of randomly displaced supercells: 2 s on 4 vCPUs (AMD EPYC).", "r²SCAN+rVV10 single point, 82 runs (spin-polarised): from 46 s (54 atoms, 16 k-points) to 5.1 min (90 atoms, 3×3×3 k-mesh) on 16 vCPUs (AMD EPYC), summing to 2.7 h.", "phono3py and FourPhonon, phonon Boltzmann transport with three-phonon scattering and randomly sampled four-phonon processes, after a fit of force constants to given forces (9 atoms, 1,026 three-phonon q-points): 4.9 min on 16 vCPUs (AMD EPYC).", "Together these used 44 vCPU-hours."]}}